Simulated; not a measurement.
{"formula": "SmCuSn", "space_group": "P6_3mc", "property": "surface energy and work function", "of": {"face": "(0 0 0 1)", "terminations": ["half a plane of Sm, with Cu at 1.38 Å beneath it as cut", "half a plane of Sm, with Sn at 1.73 Å beneath it as cut"]}, "method": {"name": "r²SCAN on a slab", "program": "our DFT code", "known_error": "In our r²SCAN tests, work functions were 0.2 eV too low on average and up to 0.7 (37 faces of 16 crystals), and five elements' mean surface energies within 21% of measurement; compounds' are untested."}, "notes": ["The surface stress is rough: in our test on one face of a metal, it went from 0.8 to 1.9 N/m with the mesh and the thickness.", "The cut leaves half of one plane on each side, and a face that ends in a whole plane can have very different values.", "The cut breaks 16.7 Sm–Cu (2.97 to 3.54 Å), 16.7 Sm–Sn (3.15 to 3.31 Å), 5.6 Cu–Sn (3.11 Å) and 5.6 Sm–Sm (3.75 Å) bonds per nm², for the two new faces together.", "The slab's two sides differ, so its energy and stress are their means, and any pair of numbers is in the order of the terminations.", "The slab is bare and stoichiometric. A learned potential (PET-OMat) chose its cut and starting positions, from which r²SCAN relaxed it, with its middle held. A reconstruction may have been missed, and no other thickness was tried.", "The values leave out spin–orbit coupling.", "The remaining notes are on the crystal's structure and ground state.", "Sm is calculated as trivalent, with its 4f electrons held in the core, so their moment and levels are left out. Its PAW file is pslibrary's, regenerated with an added f projector that was set by agreement with VASP.", "The ground state's values with spin–orbit coupling are our DFT code's without it, plus the changes that VASP finds in r²SCAN, since our DFT code can't add it with our PAW files that hold 4f electrons in the core."], "structure": {"cell": {"a": 4.553, "c": 7.491}, "sites": [["Sm", "2a", 0, 0, 0], ["Cu", "2b", "1/3", "2/3", 0.1835], ["Sn", "2b", "1/3", "2/3", 0.7686]], "relaxed_in": "r²SCAN", "starting_structure": "a calculated one from the Materials Project", "slab": {"atoms": 24, "thickness_A": 15.0, "surface_cell": {"a": 4.55, "b": 7.89, "gamma": 90.0}}}, "values": {"mean_surface_energy_J_per_m2": 1.41, "work_function_eV": [2.01, 2.4], "mean_tensile_surface_stress_averaged_over_directions_N_per_m": 0.8, "outer_atoms_move_out_from_slab_middle_A": [{"Sm": -0.26}, {"Sm": -0.24}]}, "ground_state": {"method": "r²SCAN", "program": "our DFT code", "energy_above_hull_meV_per_atom": 12, "magnetic_order_without_4f_moments": "none"}, "notes_on_the_results": {"notes": ["Another cut of this face gives 1.49 J/m², as the mean of its two sides.", "The remaining notes are on the crystal's structure and ground state.", "The crystal lies 12 meV per atom above another structure of this formula, one built by analogy with a form of SmAuSn, in space group F-43m."]}, "run_times": {"this_property": ["The learned potential PET-OMat, first guess at the structure, which DFT may not use (6 atoms): 7 s on 4 vCPUs (Intel Xeon).", "The learned potential PET-OMat, screening and relaxations of candidate slabs, 3 runs (at most 112 atoms): from 36 s (1 face) to 4.2 min (12 faces) on 16 vCPUs (AMD EPYC), summing to 6.2 min.", "Our DFT code, r²SCAN relaxation in a fixed cell, 6 runs (cell with vacuum): from 20 s (12 atoms, 64 k-points, 5 steps) to 2.5 min (60 atoms, 16 k-points, 6 steps) on 16 vCPUs (AMD EPYC), summing to 7.3 min.", "Our DFT code, r²SCAN single point, 6 runs: from 23 s (6 atoms, 1,296 k-points) to 5.9 min (12 atoms, 720 k-points) on 4 vCPUs, summing to 13 min.", "Our DFT code, r²SCAN single point, 5 runs: from 37 s (12 atoms, 756 k-points) to 5.3 min (60 atoms, 30 k-points, cell with vacuum) on 16 vCPUs (AMD EPYC), summing to 8.8 min.", "Together these used 6.8 vCPU-hours.", "These runs were for 6 cuts of its faces together."]}}